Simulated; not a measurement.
{"formula": "Ni9RhPt2", "space_group": "P4/mmm", "property": "electric field gradients and quadrupole couplings", "method": {"name": "r²SCAN", "program": "dft", "known_error": "In our tests on 74 crystals, none a known magnet or with a U, 83 quadrupole couplings lay typically 10% from the measured ones, but small ones can be far off, and in four salts with nearly degenerate d orbitals Fe's Mössbauer splittings were mostly 1.6 to 3 times too large."}, "notes": ["Spin–orbit coupling is left out, which can move the gradients at and beside Pt. In our tests it moved some heavy elements' by next to nothing, and Bi's in Bi₂Se₃ by over half.", "The gradients are those of the magnetic state, whose order, uneven filling of the orbitals or slight distortion can give a site a gradient or an asymmetry that the structure's symmetry forbids.", "The remaining notes are on the crystal's structure and ground state.", "The magnetic orders were compared without spin–orbit coupling, which is strong on Rh, and can change which is lowest.", "r²SCAN can give a metal moments that are too large, or that the real one lacks, and can choose the wrong order."], "caution": "Some of these results are doubtful; see the notes after them.", "structure": {"cell": {"a": 3.613, "c": 10.827}, "sites": [["Ni", "1a", 0, 0, 0], ["Ni", "2e", 0, 0.5, 0.5], ["Ni", "2g", 0, 0, 0.3301], ["Ni", "4i", 0, 0.5, 0.1637], ["Rh", "1c", 0.5, 0.5, 0], ["Pt", "2h", 0.5, 0.5, 0.3331]], "relaxed_in": "r²SCAN", "starting_structure": "a calculated one from the Alexandria database"}, "values": {"sites": null}, "ground_state": {"method": "r²SCAN", "program": "dft", "energy_above_hull_meV_per_atom": 4, "magnetic_order": "ferromagnetic"}, "notes_on_the_results": {"notes": ["The gradients are for atoms at rest. Vzz is the tensor's principal value of largest size, in 10²¹ V/m², and η its asymmetry. A site's number counts its element's sites in the structure's order. None is given as a value, since a gradient at Pt didn't settle.", "The gradient at Pt didn't settle, since its Vzz of about +0.19 changes by 0.30 on a coarser mesh of k-points.", "Vzz at other sites: Ni1 +1.82, Ni2 +0.92, Ni3 +1.12, Ni4 +2.64, Rh −0.57.", "At another element's site that isn't called unsure, a coarser mesh of k-points may change the gradient by up to a quarter, or by 0.04 × 10²¹ V/m² where it is small."]}, "run_times": {"this_property": ["r²SCAN single point with electric field gradients, 2 runs (12 atoms, spin-polarised, 800 eV cutoff): 77 s (588 k-points) and 2.1 min (1,296 k-points) on 16 vCPUs (AMD EPYC)."]}}